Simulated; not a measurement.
{"formula": "Ag6CuF12", "space_group": "P-1", "property": "orbital make-up of the electronic states", "method": {"name": "r²SCAN+U (U = 3 eV on Cu), with Löwdin's projections of the states", "program": "our DFT code", "known_error": "In our tests on eleven compounds of Cr to Ni, VASP's U, which acts on other orbitals than our DFT code's, gave the d states 1 to 9 points more of the valence edge, in one made the lowest empty state another band's, and moved the d states' centre up by up to 0.4 eV and the anion's p down by up to 0.6 in the five where those were compared, while another choice of orbitals often changes a share by 10 to 60% of itself."}, "notes": ["Our DFT code projects the states on free atoms' orbitals, made orthogonal by Löwdin's method, and our own script averages over energy, so counts and shares are approximate.", "A shell's centre is the mean energy of the middle 80% of its filled states, over all its element's atoms, and its marks are the means around their 10% and 90% points. Its count includes its share of the bonds, so a formally empty shell has one too.", "What a shell has below the lowest energy that is counted, as in the 2s bands of N, O and F, is left out, so its count can be short.", "Energies are from the valence-band top, and states are counted down to −12 eV. A shell may have gaps between its marks, so its centre is a mean and needn't be a level. Weight in a distant band can pull a mark far out, and the centre too.", "The U lowers the filled states of the shell that it acts on and raises the empty ones, so these figures depend on its size.", "The shares of the highest filled and the lowest empty state are means over any states that are degenerate with them. Those within 0.3 eV can differ, since a flatter band nearby can outweigh that state.", "The rest of the states lies in shells that aren't named, such as most elements' outer s, or in no orbital, as between the atoms. Most metals' empty p shells aren't projected on, so their neighbours' counts and shares take in part of that weight.", "The remaining notes are on the crystal's structure and ground state.", "r²SCAN+U can choose the wrong magnetic order, or give one to a crystal that really has none.", "Where Cu is beyond divalent, the gap and the moments can be false: r²SCAN with a U gave both to LaCuO₃, whose films are paramagnetic metals (Wang et al., arXiv:2504.07369, 2025).", "With a U, an order of the d orbitals can distort a crystal far more than it really does."], "caution": "The crystal's structure or ground state is in some doubt; see the notes after the results.", "values": {"filled_shells": {"Ag 4d": {"electrons_per_atom": 9.5, "centre_eV": -2.23, "lower_mark_eV": -4.9, "upper_mark_eV": -0.9}, "Cu 3d": {"electrons_per_atom": 9.0, "centre_eV": -3.66, "lower_mark_eV": -6.0, "upper_mark_eV": -1.5}, "F 2p": {"electrons_per_atom": 5.7, "centre_eV": -4.01, "lower_mark_eV": -5.7, "upper_mark_eV": -1.4}}, "shares_within_0.3_eV_of_the_valence_band_top_percent": {"Ag 4d": 67, "F 2p": 29, "Cu 3d": 2, "the rest": 2}, "shares_within_0.3_eV_of_the_conduction_band_bottom_percent": {"Ag 4d": 63, "F 2p": 34, "Cu 3d": 1, "the rest": 2}, "shares_of_the_highest_filled_state_percent": {"Ag 4d": 62, "F 2p": 32, "Cu 3d": 4, "the rest": 2}, "shares_of_the_lowest_empty_state_percent": {"Ag 4d": 65, "F 2p": 32, "the rest": 3}}, "structure": {"cell": {"a": 6.514, "b": 6.532, "c": 6.708, "alpha": 100.66, "beta": 101.64, "gamma": 98.54}, "sites": [["Ag", "2i", 0.1436, 0.2971, 0.6018], ["Ag", "2i", 0.2844, 0.595, 0.1379], ["Ag", "2i", 0.3944, 0.8641, 0.7069], ["Cu", "1a", 0, 0, 0], ["F", "2i", 0.0225, 0.9157, 0.6788], ["F", "2i", 0.0765, 0.2916, 0.9767], ["F", "2i", 0.1605, 0.6067, 0.4118], ["F", "2i", 0.2908, 0.972, 0.0717], ["F", "2i", 0.3545, 0.5725, 0.8346], ["F", "2i", 0.4348, 0.1839, 0.6171]], "relaxed_in": "r²SCAN+U (U = 3 eV on Cu)", "starting_structure": "a calculated one from the Alexandria database"}, "ground_state": {"method": "r²SCAN+U", "program": "our DFT code", "energy_above_hull_meV_per_atom": 21, "magnetic_order": "antiferromagnetic", "kind_of_order_is_decided_in_this_method": false}, "notes_on_the_results": {"notes": ["The remaining notes are on the crystal's structure and ground state.", "The crystal's relaxation began in space group R-3 with 19 atoms in the primitive cell, and didn't keep that symmetry.", "The magnetic order is undecided, since the lowest states are too close to rank with confidence.", "Against the structure on which the magnetic orders were first compared, the lowest one's relaxation strains the crystal by up to 3.0% and shifts atoms by up to 0.21 Å.", "The electrons with a U may settle in several states, and this is the lowest that a search found in this cell.", "The crystal has moments on Ag, which has no U, and in our tests on such compounds so narrow a gap in r²SCAN+U was typically a seventh of HSE06's."]}, "run_times": {"this_property": ["Our DFT code, r²SCAN+U single point with density of states (38 atoms, 5×5×5 k-mesh, 7×7×7 k-mesh for the density of states, spin-polarised): 6.4 min on 16 vCPUs (AMD EPYC)."]}}